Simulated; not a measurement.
{"material": "amorphous Si₆₇Al₃₃ oxide", "nominal_atomic_percent": {"Al": 11.64, "O": 64.73, "Si": 23.63}, "how_its_cells_were_made": "The learned potential PET-MAD-S 1.6 cooled 6 melts of about 102 atoms (starting temperature 3900 to 4500 K) at 87 to 98 K/ps, with its pressure corrected to DFT's, to 45% of their starting temperature, and then to 300 K in a few ps. VASP, in r²SCAN+rVV10 without spin, then relaxed each glass's atoms and volume at 0 K. Springs kept the hot anions from pairing. So fast a quench leaves more disorder than a real glass has, and the composition may really crystallise or unmix.", "cell": "Number 2 of 6. One cell's values scatter about the glass's.", "atoms_in_the_cell": {"Al": 12, "O": 66, "Si": 24}, "structure": {"method": "A learned potential's quench, last relaxed in r²SCAN+rVV10 by our DFT code.", "cubic_cell_side_angstrom": 11.311, "positions_angstrom": {"Al": [[1.17, 5.6, 7.47], [8.42, 1.55, 6.29], [5.04, 5.52, 1.89], [3.43, 9.91, 1.73], [6.34, 7.76, 5.75], [11.23, 10.57, 9.0], [7.6, 6.93, 10.95], [2.95, 3.15, 6.66], [2.82, 8.99, 4.92], [6.14, 7.15, 8.72], [4.33, 5.49, 7.04], [2.95, 10.32, 7.81]], "O": [[9.0, 8.19, 11.04], [7.64, 7.06, 4.87], [0.97, 2.55, 6.42], [10.51, 3.29, 4.49], [6.1, 4.19, 1.58], [11.21, 4.87, 6.55], [10.76, 9.59, 7.44], [7.53, 10.41, 0.21], [3.24, 8.09, 10.23], [0.99, 7.34, 7.3], [8.67, 11.25, 6.91], [7.93, 1.46, 4.61], [3.82, 1.92, 10.85], [10.93, 0.22, 3.16], [2.66, 4.94, 6.83], [0.08, 0.81, 8.31], [9.65, 2.62, 6.8], [10.67, 4.19, 2.11], [3.97, 4.9, 3.44], [5.47, 2.01, 8.88], [0.47, 8.13, 10.76], [1.55, 9.86, 9.25], [8.32, 0.65, 2.12], [1.28, 9.69, 4.4], [3.85, 11.24, 8.98], [10.48, 1.65, 1.13], [9.8, 10.35, 9.9], [5.39, 0.44, 4.64], [8.28, 4.22, 3.06], [10.11, 7.53, 8.8], [5.0, 6.38, 5.62], [4.82, 6.12, 8.5], [6.26, 10.4, 2.58], [0.87, 5.19, 9.12], [4.33, 6.21, 0.49], [4.61, 8.85, 1.02], [5.85, 9.18, 4.95], [3.18, 2.82, 4.93], [8.48, 5.46, 6.75], [10.0, 10.27, 1.14], [6.66, 8.04, 7.4], [2.94, 7.33, 4.34], [5.31, 6.84, 3.02], [7.67, 6.2, 9.29], [11.12, 0.25, 5.79], [6.03, 7.7, 10.45], [9.86, 7.58, 6.19], [6.64, 1.98, 6.54], [7.16, 3.87, 8.27], [2.19, 0.19, 6.77], [8.62, 3.52, 0.6], [2.02, 9.62, 0.75], [5.67, 2.98, 4.18], [7.77, 6.01, 1.04], [9.87, 5.78, 4.33], [3.28, 9.16, 6.59], [10.31, 5.96, 10.88], [4.83, 3.76, 6.92], [3.61, 0.27, 1.59], [3.81, 9.83, 3.56], [11.11, 3.51, 10.89], [2.97, 2.34, 8.24], [9.91, 9.79, 4.85], [5.96, 1.21, 1.0], [9.62, 4.44, 8.94], [3.94, 2.68, 2.19]], "Si": [[9.03, 9.9, 11.21], [9.88, 10.46, 6.32], [0.87, 1.01, 6.94], [10.88, 4.74, 9.9], [7.67, 4.47, 1.56], [5.98, 2.95, 7.72], [6.96, 0.03, 1.47], [5.37, 10.27, 3.93], [4.12, 3.23, 3.7], [8.94, 6.44, 5.49], [8.29, 5.01, 8.28], [1.9, 8.94, 10.63], [10.42, 7.46, 10.37], [10.84, 3.41, 6.07], [9.9, 0.39, 1.92], [4.25, 6.45, 4.14], [10.83, 7.89, 7.39], [9.84, 4.39, 3.5], [3.94, 1.52, 9.26], [10.2, 3.22, 0.87], [4.33, 1.55, 1.05], [6.37, 1.7, 4.84], [11.29, 10.55, 4.35], [4.5, 7.7, 11.25]]}}, "density": {"method": "The volume that VASP's r²SCAN+rVV10 gave after the learned potential's quench.", "known_error": "It was 4% from the measured density (root mean square) in 45 oxide glasses and dense films.", "g_per_cm3": 2.36}, "thermal_conductivity": {"method": "Calculated by the harmonic theory of Allen and Feldman, in r²SCAN+rVV10 without spin, by our plane-wave PAW DFT code. That relaxed the cell's atoms again at its volume, to 0.003 eV/Å, and found its force constants by perturbation theory, at 500 eV and Γ. They were interpolated to 4×4×4 wavevectors, with the long-ranged forces of the Born charges. A mode's diffusivity sums its couplings to the others by the heat flux, and we gave that sum's delta function a Gaussian's standard deviation of 1.5 meV, which is four spacings of the lower half of the modes. The modes have Bose–Einstein statistics, and the structure is frozen at every temperature. Anharmonicity, the long free paths of sound waves, any electrons' heat and a film's interfaces are left out.", "known_error": "It usually reads low, and it failed its check on films. For about 55 bulk oxide glasses at room temperature, it gave a median 0.8 of the measured value, and 0.65 to 1.1 for eight in ten. About a quarter of those were measured as diffusivities, which we multiplied by our own heat capacities. For 19 oxide and nitride films the median was 0.8 too, but that range was 0.5 to 1.6, and it predicted the changes between one laboratory's films no better than assuming none. In–Zn and In–Ga–Zn oxides read 0.45 to 0.75, and no oxide of Hf or Zr could be checked. Other temperatures are nearly unchecked, and the cold values can be much lower still, as Si₃N₄'s was at 100 K.", "at_300_k_w_per_m_k": 0.879, "along_x_y_and_z_at_300_k_w_per_m_k": [0.796, 0.844, 0.998], "by_temperature_w_per_m_k": {"100 K": 0.419, "150 K": 0.595, "200 K": 0.72, "250 K": 0.811, "300 K": 0.879, "400 K": 0.973, "500 K": 1.03, "600 K": 1.07}}, "dielectric_response": {"method": "Perturbation theory in r²SCAN+rVV10 by our DFT code, on a shifted 2×2×2 mesh, with the ions' part from the harmonic modes at Γ. One soft mode can dominate that part in a cell.", "known_error": "These weren't themselves checked against measurements. In 356 oxide cells both constants were a median 2% above those of a method in VASP, whose static constant erred by about 25% against measured oxides. That one was 1.6 to 1.8 times too high for five of nine films with much La or Zr, and only 0.4 to 0.6 of the four highest measured constants, those of Nb₂O₅, SrTa₂O₆, LaLuO₃ and a bismuth borate.", "electronic_dielectric_constant": 2.26, "static_dielectric_constant": 4.58, "mean_born_charges_e": {"Al": 2.62, "O": -1.61, "Si": 3.13}}, "run_times": ["r²SCAN+rVV10 relaxation, perturbation theory with a field and Allen–Feldman sums in our DFT code (102 atoms): 420 s on 16 vCPUs (AMD EPYC)."]}